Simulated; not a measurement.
{"formula": "Zr2Pd2InBi", "space_group": "I-42d", "property": "refractive index and optical absorption", "method": {"name": "r²SCAN by independent particles, moved to HSE06's gap, without excitons, local fields, phonons or spin–orbit coupling", "program": "dft", "known_error": "In our tests on 54 crystals with direct gaps over 1.2 eV, it missed the refractive index measured below the gap by 3% on average, while Abbe numbers were about a quarter too high, and absorption near the edge was often only half the measured."}, "notes": ["If p, d or f levels of Bi form a band edge, spin–orbit coupling mixes them, which can brighten a weak or forbidden transition, though not one that parity forbids, and can shrink the spread between polarisations.", "The onsets share the error of HSE06's gap. In our tests on nine compounds of Pd, Pt or Ir without moments, none an oxide, fluoride or chloride, HSE06 missed the measured gap by 0.3 eV on average, either way.", "The remaining notes are on the crystal's structure and ground state.", "Without spin–orbit coupling, the gap in r²SCAN of a compound of Pb, Bi or Po can be far wider than the real one, as it is in PbTe and Bi₂Te₃."], "structure": {"cell": {"a": 6.414, "c": 12.87}, "sites": [["Zr", "8c", 0, 0, 0.2447], ["Pd", "8d", 0.247, 0.25, 0.125], ["In", "4a", 0, 0, 0], ["Bi", "4b", 0, 0, 0.5]], "relaxed_in": "r²SCAN", "starting_structure": "a calculated one from the Open Quantum Materials Database"}, "values": {"refractive_index_at_long_wavelengths": 4.55, "electronic_permittivity": 20.7, "refractive_index_at_589_nm": 5.24, "refractive_index_at_589_nm_by_polarisation": {"across c": 5.15, "along c": 5.42}, "birefringence_at_long_wavelengths": 0.02, "birefringence_at_589_nm": 0.265, "abbe_number": null, "onset_of_direct_absorption_at_1_per_μm_eV": 0.86, "onset_above_band_gap_eV": 0.28, "onset_of_direct_absorption_at_10_per_μm_eV": 1.37, "direct_absorption_at_589_nm_per_μm": 53, "efficiency_of_an_ideal_solar_cell_0.5_μm_thick_by_direct_absorption_percent": 15.0}, "ground_state": {"method": "r²SCAN", "program": "dft", "energy_above_hull_meV_per_atom": 0, "magnetic_order": "none"}, "notes_on_the_results": {"notes": ["Every transition is moved up by 0.08 eV, which makes the least direct gap 0.58 eV, as in HSE06. That is also its band gap.", "The transition across r²SCAN's least direct gap, at Γ, is forbidden or nearly so: its Kane energy 2|p|²/m is under 0.01 eV. The first transition at that point whose mean Kane energy is 1 eV or more lies 1.23 eV higher.", "Some polarisation reaches 1 per μm at 0.82 eV, and at 0.91 eV all of them do, a spread of 0.10 eV. By axis, it is first reached at 0.91 eV across c and 0.82 eV along c.", "Up to 8 eV, the mean ε₂, smoothed, has peaks of 27 at 2.3 eV and 11 at 5.5 eV.", "Light of 589 nm lies above the direct gap, so the index there is the real part of a complex one, which we haven't tested and which can change fast with the wavelength. The mean index doesn't rise from 656 nm to 486, where it is 5.36 and 4.10, so it has no Abbe number.", "Sunlight (AM1.5G) offers 63.1 mA/cm² above the band gap of 0.58 eV, of which a film 500 nm thick on a mirror, with no reflection at its front, absorbs 52.5. With only the radiative loss of a perfect absorber with that gap, a film's efficiency would be 15.0%."]}, "run_times": {"this_property": ["HSE06 single point with band energies (12 atoms, 75 k-points, bands at 4 k-points): 92 s on 16 vCPUs (AMD EPYC).", "r²SCAN single point with independent-particle optics, 2 runs (12 atoms, 147 k-points): 35 s (1 k-point for the optics, 56 empty bands) and 12 min (90 empty bands) on 4 vCPUs (AMD EPYC).", "Together these used 75 vCPU-minutes."]}}